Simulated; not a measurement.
{"property": "adsorption energy", "adsorbate": "SiMe3(NHSiMe3)", "adsorbate_name": "hexamethyldisilazane", "adsorbate_formula": "C6H19NSi2", "surface": "bare wurtzite ZnO(10-10)", "series": ["Adsorption of trimethylsilyl compounds, Me3SiX, on bare wurtzite ZnO(10-10), changing the group X", "Adsorption of SiMe3(NHSiMe3) on the bare nonpolar faces of hexagonal semiconductors, changing the compound", "Adsorption of SiMe3(NHSiMe3) on bare oxides, changing the oxide", "Adsorption of SiMe3(NHSiMe3) on wurtzite ZnO(10-10), changing how the surface is ended"], "definition": "The energy of the slab with one adsorbate, less those of the relaxed clean slab and the free adsorbate, so that a negative one means binding. It has no zero-point, thermal or spin–orbit term.", "method": "Plane-wave PAW DFT, with a dipole correction and Gaussian smearing of 0.01 eV, extrapolated to none. r²SCAN+rVV10 relaxed the slabs at a cutoff of 570 eV with the Γ point. rev-vdW-DF2, RPBE-D3, HSE06-D3 and ωB97M-V are self-consistent single points on those structures, at 510 eV (570 for ωB97M-V). D3 is the dftd3 library's, with zero damping for RPBE and Becke–Johnson damping for HSE06. The free adsorbate is in a box, at Γ, relaxed from a conformer that the learned potential OrbMol chose. The DFT code's cutoffs are the middle of a smooth edge, and its single points have its search for lower electronic states. The slab's runs have no spin, and that with the adsorbate was tested for a magnetic state.", "slab": "The slab was cut from the bulk crystal, with 4 bilayers, of which the lowest 2 are held. Its back is bare and relaxed. Its pattern was then repeated in a wider cell. Its cell has 88 Zn and 88 O, and one adsorbate on one side, which is 0.54 per nm².", "search": "The learned potential PET-MAD with D3 and another learned potential proposed poses from 240 starts and 48 further moves. DFT took a few steps in 12 trials, and went on to relax 4. The search was for the whole molecule, and didn't look for its reactions, whose products may lie much lower. Starts were put in contact, so a barrier may lie between the gas and a structure here.", "known_errors": "Against 25 measured energies of small molecules on bare MgO, TiO₂ and ZnO, r²SCAN+rVV10 passed our check. It missed them by 0.12 eV on average (20% of their mean), always binding too strongly, and changes between like cases by 0.08 eV (23%). The other methods' errors in the energies were 9% in rev-vdW-DF2, 17% in RPBE-D3, 24% in HSE06-D3 and 19% in ωB97M-V. None of those adsorbates had Si, so this case counts as unchecked. In 76 adsorptions of molecules on silicon and, less often, its oxide and nitride, mostly weak ones, the mean differences from our values corrected to CCSD(T) were 8% (0.05 eV) for r²SCAN+rVV10, 10% for rev-vdW-DF2, 12% for ωB97M-V, 15% for RPBE-D3 and 17% for HSE06-D3. In 70 random cases, two searches that were at least as thorough as this one differed by over 0.05 eV in five (by up to 1.2 eV, or about 50%), and in a sixth only one of them found a minimum with the molecule whole. So a lower structure is missed in a few per cent or more. In 25 cases, 1.3 to 2 times the area moved the energy by 0.02 eV on average (1%), and 0.19 at most. In 27 cases on nine crystalline faces, a slab half as thick again moved it by 0.01 eV on average (1%) and 0.08 at most, but on rutile TiO₂(110) the thickness moved it by up to 0.3 eV (12%).", "adsorption_energy_eV": {"r²SCAN+rVV10": -1.74, "rev-vdW-DF2": -1.41, "RPBE-D3": -1.73, "HSE06-D3": -1.81, "ωB97M-V": -1.72}, "agreement": "The 5 functionals agree on the sign. They span 0.40 eV, or 23% of r²SCAN+rVV10's value.", "lower_product_from_another_start": {"about": "So in r²SCAN+rVV10 the whole adsorbate is at best metastable. The barrier to this wasn't calculated and may be high, and other products may lie lower.", "binding": "It is split into C5H16NSi2 (bonded to the surface's O and Zn) and CH3 (bonded to the surface's Zn). Within the adsorbate 1 Si–C bond opened. Within the slab 1 Zn–O bond opened.", "energy_from_the_same_zero_eV": {"r²SCAN+rVV10": -2.61, "rev-vdW-DF2": -2.3, "RPBE-D3": -2.79, "HSE06-D3": -2.71, "ωB97M-V": -2.71}}, "log10_of_the_desorption_rate_per_s": {"about": "Only an estimate, which takes the binding energy for the barrier. Its prefactor of 1e16 per second is assumed, and could be off by two or three powers of ten. Each 0.1 eV of error in the energy is about another, and r²SCAN+rVV10 mostly binds too strongly, so the true rate is probably higher, and may lie outside the range. A reaction may come first.", "150 °C": {"r²SCAN+rVV10": -5, "range_over_the_functionals": [-6, -1]}, "300 °C": {"r²SCAN+rVV10": 1, "range_over_the_functionals": [0, 4]}}, "in_r²SCAN+rVV10": {"geometry": {"about": "A bond here is a distance within 0.4 Å of the sum of two covalent radii, or 0.3 Å with H.", "binding": "Its N is bonded to 1 Zn of the surface. It donates 1 hydrogen bond.", "bonds_to_the_surface": {"adsorbate N (which had bonds to 1 H and 2 Si) to surface Zn (which had bonds to 3 O)": {"ang": [2.13], "bond_index_ICOBI": [0.23]}}, "hydrogen_bonds_ang": [{"adsorbate N–H···O": 1.95}], "height_of_its_lowest_N_over_the_outermost_O_ang": 2.01, "its_most_changed_bonds_free_and_adsorbed_ang": {"Si–N": [[1.732, 1.805], [1.732, 1.799]], "N–H": [[1.01, 1.041]], "Si–C": [[1.869, 1.859], [1.871, 1.861], [1.871, 1.863], [1.871, 1.874]]}, "angles_free_and_adsorbed_deg": {"at its bonded N": [[114.5, 114.5, 131.0], [104.0, 110.9, 113.9]]}, "largest_move_in_the_slab_but_for_H_ang": {"Zn": 0.52}, "shortest_distance_to_its_periodic_images_ang": 7.22}, "parts_of_the_energy_eV": {"straining_the_slab": 0.45, "straining_the_adsorbate": 0.54, "joining_the_two_in_those_shapes": -2.73}, "rVV10's_term_within_the_whole_eV": -0.66, "bader_charges_e": {"net_on_the_adsorbate's_atoms": 0.16, "at_its_closest_bonds_before_and_after": {"adsorbate N (which had bonds to 1 H and 2 Si)": [-1.99, -1.96], "surface Zn (which had bonds to 3 O)": [1.24, 1.27]}}, "dipole_of_the_free_adsorbate_debye": 0.47, "shift_of_the_vacuum_level_on_adsorption_eV": -0.84, "other_relaxed_structures": [{"binding": "Its H is near enough to the surface's Zn for a long or partial bond. It donates 1 hydrogen bond.", "closest_bonds": ["adsorbate H (which had bonds to 1 C) to surface Zn (which had bonds to 3 O), 2.16 Å"], "energy_from_the_same_zero_eV": -1.3}], "structure": {"about": "In Å, from the slab's nearest atom, with z along the outward normal.", "cell_ang": [[14.2, 0.0, 0.0], [-4.99, 12.984, 0.0], [0.0, 0.0, 33.0]], "adsorbate": ["Si -2.93 -0.73 2.94", "C -3.88 0.60 2.02", "H -4.82 0.16 1.64", "H -4.20 1.36 2.74", "H -3.30 1.14 1.27", "C -4.15 -2.07 3.36", "H -4.41 -2.61 2.45", "H -5.07 -1.61 3.74", "H -3.81 -2.79 4.10", "C -2.19 0.17 4.40", "H -1.64 1.05 4.05", "H -1.51 -0.41 5.03", "H -3.00 0.53 5.04", "C -1.15 -3.19 4.42", "Si -0.42 -2.40 2.89", "C 0.27 -3.86 1.96", "C 0.98 -1.23 3.25", "N -1.63 -1.47 1.94", "H -1.66 -2.53 5.12", "H -0.32 -3.65 4.95", "H -1.84 -3.99 4.14", "H -0.54 -4.57 1.71", "H 0.87 -3.51 1.11", "H 0.96 -4.41 2.61", "H 1.77 -1.73 3.82", "H 0.67 -0.35 3.80", "H 1.42 -0.91 2.30", "H -1.07 -0.74 1.46"], "nearest_atoms_of_the_slab": ["O 0.00 0.00 0.00", "Zn -4.62 0.05 -0.42", "Zn -2.36 -2.23 0.09", "Zn -0.26 -4.65 -0.42", "O 2.21 -2.33 -0.09", "O -2.15 2.36 -0.09", "O -5.98 -1.18 -0.10", "O -1.59 -5.91 -0.11", "O -3.75 -3.51 0.00", "O -0.81 -2.90 -1.00", "Zn 0.64 -1.59 -0.93", "Zn -1.54 0.74 -0.94", "O 1.45 -5.28 -1.07", "Zn 2.88 -3.93 -0.91", "O -2.93 -0.63 -0.99", "Zn -3.72 3.13 -0.91", "O -5.15 1.79 -1.07", "Zn -5.25 -2.77 -0.89", "Zn 1.32 1.23 -0.41", "Zn 3.55 -1.11 -0.45", "Zn -6.85 2.39 -0.45", "Zn -3.12 -5.07 -0.89", "Zn -7.51 -0.41 -0.91", "Zn -0.85 3.61 -0.45"]}}, "orbital_levels_from_the_vacuum_eV": {"about": "A thin slab's edges differ from a thick crystal's, and may be those of either face. An empty level within 1.2 eV of the vacuum is left out.", "r²SCAN+rVV10": {"clean_slab_over_the_whole_zone": {"highest_filled": -5.9, "lowest_empty": -4.64}, "free_adsorbate": {"highest_filled": -5.75}, "with_the_adsorbate_on_the_mesh": {"highest_filled": -5.08, "lowest_empty": -3.78, "shares_of_those_on_the_adsorbate": [0.0, 0.01]}}, "HSE06": {"clean_slab_over_the_whole_zone": {"highest_filled": -6.7, "lowest_empty": -4.16}, "free_adsorbate": {"highest_filled": -6.41}, "with_the_adsorbate_on_the_mesh": {"highest_filled": -5.93, "lowest_empty": -3.35, "shares_of_those_on_the_adsorbate": [0.0, 0.01]}}}, "runs_below": "They are those on the slab with its adsorbate, and any that ran out of memory. The references' had like inputs, and are left out with their warnings. The first steps were stopped after six on purpose, which the DFT code can call a failure.", "run_times": ["run in the DFT code that needed more memory: 43 s on 8 vCPUs (AMD EPYC).", "relaxations with a learned potential, and not DFT (204 atoms): 68 s on one shared H100.", "search for poses with the learned potential PET-MAD-S 1.6.0 and D3 (204 atoms): 3,652 s on 16 vCPUs (Intel Xeon).", "r²SCAN+rVV10 first steps from several poses in the DFT code, 4 runs (204 atoms): 834 to 1,434 s each on 8 vCPUs (Intel Xeon).", "r²SCAN+rVV10 relaxation, 4 runs (204 atoms): 92 to 1,830 s each on 8 vCPUs (AMD EPYC, Intel Xeon).", "r²SCAN+rVV10 single point, 3 runs (204 atoms): 217 to 358 s each on 16 vCPUs (AMD EPYC, Intel Xeon).", "rev-vdW-DF2 and RPBE single points, 2 runs (204 atoms): 179 to 426 s each on 8 vCPUs (Intel Xeon).", "HSE06 single point, 2 runs (204 atoms): 623 to 854 s each on 16 vCPUs (AMD EPYC).", "ωB97M-V single point, 2 runs (204 atoms): 2,004 to 3,825 s each on 16 vCPUs (AMD EPYC, Intel Xeon)."]}